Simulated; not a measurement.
{"formula": "Sr3Rh2Zn", "space_group": "R-3c", "property": "relaxed structure and formation energy", "method": {"name": "r²SCAN", "program": "dft", "known_error": "On alloys and other crystals with few anions or none in our tests, it missed measured formation enthalpies by 0.05 eV per atom and volumes by 1.5% on average. Its competing phases and elements may have used any of our builds. Put on one zero, their energies agreed within 0.13 meV per atom in nine of ten, but about one magnetic run in fifty ended in another state."}, "notes": ["A learned potential took the relaxation's first steps, and DFT finished it. No distortion of lower symmetry was looked for, except any that an order of spins or orbitals brings, so the crystal may be unstable against one.", "The hull is built from a list of measured and predicted phases of these elements, in the same method. Most of those were relaxed by a learned potential and then loosely by DFT, which in a few left the potential's cell as it was.", "In our tests the cohesive energies of 22 transition metals missed by 0.4 eV per atom on average, and a compound carries its elements' errors in proportion.", "The states at the Fermi level are averaged over about 0.1 eV.", "The formation energy is relative to fcc Sr (ferromagnetic in r²SCAN, unlike the real metal; the moments lower that metal by about 8 meV per Sr atom), fcc Rh and hcp Zn.", "Our list of phases has no other structure of this formula, so none was compared."], "values": {"formation_energy_eV_per_atom": -0.295, "energy_above_hull_meV_per_atom": 42, "cohesive_energy_eV_per_atom": 3.25, "band_gap_eV": 0.0, "states_at_fermi_level_per_eV_per_atom": 0.33, "unenhanced_sommerfeld_coefficient_mJ_per_K2_per_mol_of_atoms": 0.77, "density_g_per_cm3": 5.34, "volume_Å3_per_atom": 27.66, "magnetic_order": "none", "dimensions_of_bonding": 3, "is_polar": false, "nearest_neighbours_Å": {"Rh–Zn": 2.43, "Sr–Rh": 3.09}, "neighbours": {"Sr": "4 Rh (2 at 3.09 and 2 at 3.21 Å), 2 Zn at 3.24 Å and 6 Sr (2 at 3.76 and 4 at 3.89 Å)", "Rh": "1 Zn at 2.43 Å, 1 Rh at 2.60 Å (Zn–Rh–Rh 180°) and 6 Sr (3 at 3.09 and 3 at 3.21 Å)", "Zn": "2 Rh at 2.43 Å (180° apart) and 6 Sr at 3.24 Å"}, "lowest_mixture_of_other_formulas": [{"formula": "Sr3Rh3Zn", "space_group": "Cmcm", "share_of_atoms": 0.438, "formation_energy_eV_per_atom": -0.348, "structure_is_from": "Alexandria"}, {"formula": "Sr2RhZn", "space_group": "R3m", "share_of_atoms": 0.417, "formation_energy_eV_per_atom": -0.373, "structure_is_from": "Alexandria"}, {"formula": "Sr5Rh2", "space_group": "C2/c", "share_of_atoms": 0.146, "formation_energy_eV_per_atom": -0.195, "structure_is_from": "Alexandria"}], "energy_above_that_mixture_meV_per_atom": 42}, "structure": {"cell": {"a": 8.779, "c": 14.918}, "sites": [["Sr", "18e", 0.3198, 0, 0.25], ["Rh", "12c", 0, 0, 0.1628], ["Zn", "6b", 0, 0, 0]], "relaxed_in": "r²SCAN", "before_relaxation": {"source": "a calculated one from the Alexandria database", "space_group": "R-3c", "cell": {"a": 8.791, "c": 15.194}, "sites": [["Sr", "18e", 0.319, 0, 0.25], ["Rh", "12c", 0, 0, 0.1625], ["Zn", "6b", 0, 0, 0]]}}, "notes_on_the_results": {"notes": ["No lower state came from starting with parallel spins."]}, "run_times": {"relaxation_and_ground_state": ["The learned potential PET-MAD, first guess at the structure, which DFT may not use (12 atoms): 10 s on 4 vCPUs (AMD EPYC).", "r²SCAN single point, 5 runs (12 atoms): from 12 s (5×5×5 k-mesh, light settings) to 26 s (7×7×7 k-mesh) on 4 vCPUs (AMD EPYC), summing to 91 s.", "r²SCAN relaxation (12 atoms, 175 k-points, 5 steps): 11 s on 16 vCPUs (AMD EPYC).", "r²SCAN single point with band energies, 4 runs (12 atoms, 175 k-points): from 11 s (bands at 31 k-points) to 36 s (bands at 303 k-points) on 16 vCPUs (AMD EPYC), summing to 75 s.", "Together these used 30 vCPU-minutes."]}}